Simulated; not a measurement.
{"formula": "Fr2RbH3", "space_group": "I4/mmm", "property": "spin–orbit splittings at the band edges", "method": {"name": "r²SCAN with spin–orbit coupling", "program": "dft", "known_error": "In our tests on 11 semiconductors with no atom heavier than tellurium, r²SCAN's split-off energies were typically 5% under the measured ones (in Carrier and Wei, arXiv:cond-mat/0403409), while its gaps are usually too narrow, and its spin splittings have had only one test against measurement (Sakano et al., arXiv:1205.3005)."}, "notes": ["The bands, and so the gap, were made self-consistent with spin–orbit coupling, with no atom moved.", "The crystal has an inversion, which with time reversal keeps every level twofold, so no band's spins are split.", "Coordinates of k are in the reciprocal axes of the conventional cell.", "The remaining notes are on the crystal's structure and ground state.", "Nearly all the compounds of Fr from which the hull is built are copies of like elements' compounds, so a missing competing phase is likelier than usual.", "The gap in r²SCAN+rVV10 is typically 20 to 30% too narrow, by our tests."], "values": {"r²SCAN_gap_without_the_coupling_eV": 2.5, "r²SCAN_gap_with_the_coupling_eV": 2.48, "valence_top_at": "zone-boundary point k = (0.5, 0, 0.5)", "conduction_bottom_at": "zone-boundary point k = (0.5, 0, 0.5)", "valence_spin_splitting_meV": 0, "valence_spin_splitting_coefficient_α_eV_Å": 0, "conduction_spin_splitting_meV": 0, "conduction_spin_splitting_coefficient_α_eV_Å": 0}, "structure": {"cell": {"a": 4.435, "c": 18.738}, "sites": [["Fr", "4e", 0, 0, 0.332], ["Rb", "2a", 0, 0, 0], ["H", "2b", 0, 0, 0.5], ["H", "4e", 0, 0, 0.1573]], "relaxed_in": "r²SCAN+rVV10", "starting_structure": "a guess, made by putting other elements into another crystal's structure, with its cell estimated from like compounds, by learned potentials and a fit to DFT's volumes"}, "ground_state": {"method": "r²SCAN+rVV10", "program": "dft", "energy_above_hull_meV_per_atom": 11, "magnetic_order": "none"}, "notes_on_the_results": {"notes": ["Without the coupling, neither edge is a threefold level that lies clear of the other bands, so no split-off energy is given."]}, "run_times": {"this_property": ["r²SCAN single point, 2 runs (6 atoms): 5 s (75 k-points) and 9 s (243 k-points) on 4 vCPUs (Intel Xeon).", "r²SCAN single point with band energies, 2 runs (6 atoms, 75 k-points): 6 s (bands at 18 k-points) and 10 s (bands at 55 k-points) on 4 vCPUs (Intel Xeon).", "r²SCAN+SOC single point with band energies (6 atoms, 75 k-points, with a search for the band edges over many further k-points): 12 s on 16 vCPUs (AMD EPYC).", "Together these used 5.2 vCPU-minutes."]}}